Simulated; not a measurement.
{"formula": "Ni2AsP", "space_group": "P2_1/c", "property": "optical response and colour of a metal", "method": {"name": "r²SCAN", "program": "dft", "known_error": "In our tests on 21 metals, its reflectance near 633 nm missed the measured one by 4 percentage points in the median, but by 19 to 28 in copper, TiN and AuAl₂, and in an earlier test by 38 in VN."}, "notes": ["The spectrum is that of independent particles, without local fields or spin–orbit coupling. The free electrons' damping isn't calculated, but taken as 0.1 eV. The transitions between bands are smeared by 0.1 eV, and their lifetimes, which would smooth peaks and dips, are left out.", "A reflectance is a flat surface's at normal incidence, and the colour is that of its mirror reflection in daylight. They and ε are means over polarisations. The film is free-standing and has that mean ε, and the sunlight is AM1.5G. The sphere is far smaller than the wavelength, and a value for a range is a mean over photon energy.", "The lowest plasmon is taken as the first energy at which ε₁ rises through zero with an ε₂ under 2, or under 5 if that zero is sharp. The strongest peak of energy loss can lie far higher. Over 8 eV ε₁ often grazes zero, so the plasmon can be many eV wide, and another zero could have counted. Its energy hasn't been tested against measurement."], "values": {"unscreened_plasma_energy_of_free_electrons_eV": 2.75, "least_unscreened_plasma_energy_over_polarisations_eV": 2.52, "polarisation_of_plasmon_and_onset": "in the direction in which the crystal conducts best", "lowest_plasmon_eV": 20.74, "interband_onset_eV": null, "reflectance_percent": {"450 nm": 52, "550 nm": 54, "633 nm": 56, "650 nm": 57}, "permittivity_at_633_nm": {"ε1": -0.19, "ε2": 22}, "interband_ε2": {"0.5 eV": 75, "0.75 eV": 63, "1 eV": 44, "1.25 eV": 33, "1.5 eV": 28, "2 eV": 22, "3 eV": 15, "5 eV": 10}, "plasmonic_quality_−ε1/ε2_at_633_nm": 0.01, "colour_CIELAB": {"L*": 78, "a*": 1, "b*": 2, "C*": 2}, "sunlight_absorbed_by_an_opaque_piece_percent": 42, "daylight_through_a_10_nm_film_percent": 22, "width_of_hyperbolic_range_eV": 0.0, "absorption_of_a_small_sphere_in_water_um2_per_um3": {"400 to 700 nm": 14, "700 to 1350 nm": 4.5}, "mean_interband_ε2_from_800_to_2500_nm": 48}, "structure": {"cell": {"a": 7.093, "b": 6.101, "c": 4.944, "beta": 90.91}, "sites": [["Ni", "4e", 0.087, 0.1983, 0.4909], ["Ni", "4e", 0.3835, 0.6979, 0.4796], ["As", "4e", 0.3775, 0.0701, 0.3116], ["P", "4e", 0.1119, 0.5538, 0.3232]], "relaxed_in": "r²SCAN", "starting_structure": "a calculated one from the Alexandria database"}, "ground_state": {"method": "r²SCAN", "program": "dft", "energy_above_hull_meV_per_atom": 51, "magnetic_order": "none"}, "notes_on_the_results": {"notes": ["The free electrons' plasma energy is 2.75 eV (3.0 at 8° from a, 2.7 along b and 2.5 nearly perpendicular to the ab plane). The plasmon is given for light polarised in the direction in which the crystal conducts best. That polarisation's ε₁ first rises through zero at 0.33 eV, but with an ε₂ of 99 that is too damped to count as a plasmon. The lowest zero that is sharp, or has little loss, is the plasmon at 20.74 eV.", "Up to 8 eV, the mean ε₂ of the transitions between bands has a local peak of 78 at 0.6 eV. For light polarised in the direction in which the crystal conducts best, the ε₂ of the transitions between bands is already over 1 at 0.3 eV, the lowest energy that is looked at, so no onset is given. A clear window, in which it stays under 1 just above the plasmon, is looked for only where the plasmon lies under 5 eV.", "At 633 nm, by axis, ε is −5.4 + 20i nearly perpendicular to the bc plane, −0.25 + 25i along b and 5.1 + 21i at 3° from c. Depending on the polarisation, the reflectance runs from 51 to 60%, a contrast of 9 points.", "The absorption of a small sphere of it in water has no strong, clear peak between 0.5 and 5 eV, but rises to 51 μm² per μm³ by 5 eV. The sphere's plasmon needs ε₁ near −3.5 and a small ε₂.", "From 0.63 eV to 3.92 eV, ε₁ is negative for one polarisation and positive for another, and that is the widest of several such stretches. But to count as hyperbolic it has to be larger in size than ε₂ in both, and no such range is 0.05 eV wide. Within that stretch it comes nearest at 0.89 eV, where ε is −13 + 54i at 23° from a and 12 + 49i along b."]}, "run_times": {"this_property": ["r²SCAN single point with independent-particle optics (16 atoms, 288 k-points, 144-point k-mesh for the optics, 221 bands, k·p interpolation between the k-points): 48 s on 16 vCPUs (AMD EPYC)."]}}